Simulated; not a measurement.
{"formula": "Cs2RbMnH6", "space_group": "I4/mmm", "property": "refractive index and optical absorption", "method": {"name": "r²SCAN by independent particles, moved to HSE06's gap, without excitons, local fields, phonons or spin–orbit coupling", "program": "dft", "known_error": "Our tests don't cover a spectrum that fails its checks."}, "notes": ["Optical spectrum by independent particles, in the DFT code with r²SCAN, without excitons, local fields, phonons or spin–orbit coupling. Every transition is moved up by 0.82 eV, which makes the least direct gap 0.89 eV, as in HSE06. That is also its band gap.", "HSE06 can hold up moments and open a false gap in a compound that is really a metal, as many with one d electron or a mixed valence are.", "The remaining notes are on the crystal's structure and ground state.", "r²SCAN can choose the wrong magnetic order, or give one to a crystal that really has none."], "caution": "Some of these results are doubtful; see the notes after them.", "values": {"refractive_index_at_589_nm": null, "onset_of_direct_absorption_at_1_per_μm_eV": null}, "structure": {"cell": {"a": 6.305, "c": 9.639}, "sites": [["Cs", "4d", 0, 0.5, 0.25], ["Rb", "2a", 0, 0, 0], ["Mn", "2b", 0, 0, 0.5], ["H", "4e", 0, 0, 0.2942], ["H", "8h", 0.3091, 0.3091, 0]], "relaxed_in": "r²SCAN", "starting_structure": "a calculated one from the Alexandria database"}, "ground_state": {"method": "r²SCAN", "program": "dft", "energy_above_hull_meV_per_atom": 29, "magnetic_order": "antiferromagnetic"}, "notes_on_the_results": {"notes": ["The unshifted direct gap is under 0.15 eV. The dipoles grow as one over that gap, and a shift doesn't shrink them, so the absorption near the edge can be far too high. So none of the figures in these notes is given as a value.", "The transition across r²SCAN's least direct gap is forbidden or nearly so: its Kane energy 2|p|²/m is under 0.01 eV. No transition at that point up to 3.0 eV higher has a mean Kane energy of 1 eV.", "Averaged over polarisations, absorption reaches 1 per μm (10⁴ cm⁻¹) at 0.94 eV, which is 0.04 eV above the band gap of 0.89 eV, and 10 per μm at 3.96 eV. At 589 nm (2.10 eV) it is 2.9 per μm.", "Some polarisation reaches 1 per μm at 0.92 eV, and at 2.08 eV all of them do, a spread of 1.16 eV. By axis, it is first reached at 0.92 eV across c and 2.08 eV along c.", "Up to 8 eV, the mean ε₂, smoothed by 0.1 eV, has peaks of 0.69 at 1.2 eV, 3.6 at 5.1 eV and 2.7 at 6.2 eV.", "With the ions held, the mean permittivity is 3.73 in the static limit, for a long-wave index of 1.93 and a birefringence of 0.070. At 589 nm the mean refractive index is 1.88 (1.73 across c and 2.16 along c), with a birefringence of 0.436. That photon's energy lies above the direct gap, so the index there is the real part of a complex one, and can change fast with the wavelength. The mean index doesn't rise from 656 nm to 486, where it is 1.94 and 1.89, so it has no Abbe number.", "Sunlight (AM1.5G) offers 52.1 mA/cm² above the band gap of 0.89 eV, of which a film 500 nm thick on a mirror, with no reflection at its front, absorbs 46.5. With only the radiative loss of a perfect absorber with that gap, the film's efficiency would be 25.9%.", "The shift exceeds the gap that it corrects, so the strength of the absorption near the edge is uncertain. In a magnet one shift for all transitions is crude, and those within an ion's own shell, which colour many such crystals, are missing.", "The remaining notes are on the crystal's structure and ground state.", "The crystal's relaxation began in space group Fm-3m with 10 atoms in the primitive cell, and didn't keep that symmetry.", "Against the structure on which the magnetic orders were first compared, the lowest one's relaxation strains the crystal by up to 5.5% and shifts atoms by up to 0.11 Å.", "Calculated moments can open a gap as narrow as this crystal's in one that is really a metal, as r²SCAN's do in TaSe₂, though a real gap may also be wider."]}, "run_times": {"this_property": ["HSE06 single point with band energies, 2 runs (20 atoms, 32 k-points, spin-polarised): 14 s (bands at 3 k-points) and 51 s (bands at 1 k-point) on 16 vCPUs.", "PBEsol+U single point, 2 runs (20 atoms, 8 k-points, spin-polarised): 10 to 14 s each on 4 vCPUs (Intel Xeon).", "PBEsol+U search for the lowest filling of the orbitals (20 atoms, 8 k-points, spin-polarised, light settings): 18 s on 4 vCPUs (Intel Xeon).", "HSE06 single point (20 atoms, 32 k-points, spin-polarised): 37 s on 16 vCPUs (Intel Xeon).", "r²SCAN single point with independent-particle optics (20 atoms, 100 k-points, 50-point k-mesh for the optics, 133 bands, k·p interpolation between the k-points, spin-polarised): 14 s on 16 vCPUs (AMD EPYC).", "r²SCAN single point with independent-particle optics (20 atoms, 100 k-points, 1 k-point for the optics, 35 empty bands, spin-polarised): 9 s on 16 vCPUs (AMD EPYC).", "Together these used 36 vCPU-minutes."]}}